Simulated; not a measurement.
{"formula": "La5CuBi3", "space_group": "P6_3/mcm", "property": "barrier to an atom's migration", "of": {"atom": "La", "mechanism": "vacancy", "path": "the easiest"}, "method": {"name": "r²SCAN+rVV10 in a supercell, on paths from nudged elastic bands in the learned potential PET-OMat", "program": "The DFT code, with UPET 0.3.1 and ASE 3.30 for the paths", "known_error": "For vacancies in eight pure metals in our tests, plain r²SCAN missed measured barriers by 0.12 eV on average."}, "notes": ["The barrier is the least energy, above the lowest form of one isolated vacancy, at which the hops that were found join into an endless path. The energy to make the vacancy, its binding to other defects, and zero-point motion are left out.", "The supercell has 54 atoms and repeats every 11.9 Å, with the crystal's lattice held. The vacancy is neutral, since the crystal is a metal.", "The potential's own figures and the size corrections come from structures that the learned potential PET-OMat relaxed and DFT didn't. The potential was trained on PBE.", "Only hops between La's own sites were tried, though in an alloy a path through another element's may be lower.", "Each energy has its own size correction, for the strain between the defect and its periodic copies, which the potential finds in a cell of 324 atoms.", "For such a defect a potential can be much farther from DFT than for a simple ion in a salt. PET-OMat takes no spins as input, and learned mostly from parallel ones.", "An element's sites are numbered in the order in which the structure lists them.", "The search follows a limited number of forms and hops, and can miss a lower path.", "Fixed settings of the search for hops, unless a run says otherwise: BFGS relaxes the defect's forms to 0.015 eV/Å or for 150 steps, whichever comes first. Each hop is first relaxed halfway along, in up to 5 of the roomiest ways past the atoms in between. Only hops that may bear on a barrier, and a few more, get a band, by one of those ways. Another way gets one only if its middle lies below that band's top, so a lower way can be missed. A band starts with 5 to 9 images between its ends, and has springs of 1 eV/Å² and the improved tangent. FIRE moves it to 0.3 eV/Å or for 25 steps, and then, with its top image climbing and looser limits for the others, to 0.04 eV/Å or for 80 steps. A band that passes a resting place is split there. A top image that hasn't settled is then moved on its own, by BFGS. A hop is given up if its ends relax to other places, if over 0.12 eV/Å is left on its top image, or if an atom jumps over 2.2 Å between images. In a larger cell BFGS relaxes each form and saddle to 0.01 eV/Å or for 110 steps, with a saddle kept from moving along its unstable mode, or along its band if none is found. It counts as lost there if its fastest atom's distance to one of its 4 nearest neighbours changes by over 0.3 Å. Any band still running 120 minutes into the search is stopped, and so is any relaxation at 180 minutes.", "Fixed settings of the denser bands in PET-OMat: up to 12 hops that still have no saddle, and may decide the easiest path or the barrier that was asked for, get such bands from two starts, and keep the lower. Those have 7 to 35 images between their ends, whatever number the run has set, and springs of 5 eV/Å². FIRE moves them whole for up to 250 steps, and only then do their top images climb, by BFGS. They are given up 220 minutes into the search, and in this potential the search's other two limits on time are 180 minutes longer than usual.", "Fixed settings of DFT's correction of a hop: it takes up to 10 quasi-Newton steps, which start from the potential's force constants and move no atom over 0.2 Å. They end once the next is predicted to change the energy by under 0.02 eV, or 0.06 after the last that is allowed, and that change is added. A saddle whose first forces reach 0.15 eV/Å (rms) is also tested by a step off it, if any step is left.", "The values leave out spin–orbit coupling."], "caution": "The crystal's structure or ground state is in some doubt; see the notes after the results.", "structure": {"cell": {"a": 9.789, "c": 6.744}, "sites": [["La", "4d", "1/3", "2/3", 0], ["La", "6g", 0.2552, 0, 0.25], ["Cu", "2b", 0, 0, 0], ["Bi", "6g", 0.6157, 0, 0.25]], "relaxed_in": "r²SCAN+rVV10", "starting_structure": "a calculated one from the Materials Project"}, "values": {"barrier_eV": 0.85, "path_crosses_the_crystal": "along c", "hops_calculated_in_DFT": [{"between": "La1 and La1", "length_Å": 3.37, "direction": "along c", "saddle_above_the_lowest_form_eV": 0.85}], "neighbours_of_the_moving_atom": {"at_the_limiting_saddle": "3 Bi at 3.22 Å and 3 La at 3.77 Å", "nearest_other_atom_there": "Bi at 4.48 Å", "nearest_Bi_there_had_they_not_moved": "3.04 Å", "nearest_Bi_when_it_is_on_its_lattice_site": "6 at 3.48 Å"}, "size_correction_in_the_barrier_eV": 0.05, "by_the_learned_potential_alone": {"barrier_eV": 1.0, "energies_along_the_limiting_hop_without_size_correction_eV": [0.02, 0.28, 0.76, 0.95, 0.69, 0.23, 0.01], "limiting_hop_bows_by_Å": 0.0}}, "ground_state": {"method": "r²SCAN+rVV10", "program": "dft", "energy_above_hull_meV_per_atom": 29, "magnetic_order": "ferromagnetic"}, "notes_on_the_results": {"notes": ["As the potential relaxes it, without DFT, the vacancy is lowest at La1. It is 0.35 eV higher at La2.", "The supercell's net moment is 17.7 μB with the vacancy at rest, and 17.6 at the saddle, where the moving La has 0.2. Each was started from one pattern of spins, and other states of the spins or orbitals, which weren't searched, could shift the barrier.", "On the potential's vacancy and saddle, r²SCAN+rVV10 found forces of 0.07 eV/Å (rms). Relaxing them in r²SCAN+rVV10 moved atoms by up to 0.11 Å. That took 1 step for the vacancy and 1 step for the saddle.", "Of 6 candidate hops, the potential has a finished band for 4. With no correction for the cell's size, it has the limiting hop's top at 0.95 eV. The lowest hops that this calculation left to the potential are one from La1 to La2, of 4.07 Å, with its top at 1.52 eV; one from La2 to La2, of 4.33 Å along ⟨1 −1 0⟩, at 1.90 eV; one from La2 to La2, of 4.20 Å along ⟨102⟩, at 1.94 eV. Those with no finished band include one from La1 to La1, of 5.65 Å along ⟨1 −1 0⟩, whose roughly relaxed middle lies at 2.81 eV.", "Joining hops into one network in all three directions takes 1.64 eV, by a calculation that rests partly on structures which only the potential relaxed.", "In the supercell the potential has 0.95 eV for the saddle that limits its own easiest path, and on the same structures, with no atom moved, a second potential, MACE-MPA-0, has 0.86 eV.", "The remaining notes are on the crystal's structure and ground state.", "DFT often gives a metal weak moments that the real one lacks, so this one's may not be real."]}, "run_times": {"this_property": ["The learned potential PET-OMat, relaxations and nudged elastic bands for a vacancy's hops, then single points of the smaller cell in MACE-MPA-0 (53 atoms, at least 4 paths, minima and saddles relaxed again with 323 atoms): 2.9 min on 16 vCPUs (AMD EPYC).", "The learned potential PET-OMat, finite-difference Hessian to precondition DFT's steps, 2 runs (53 atoms): 23 to 26 s each on 4 vCPUs (AMD EPYC).", "r²SCAN+rVV10 single point, 4 runs (53 atoms, 32 k-points, spin-polarised): 5.8 to 11 min each on 16 vCPUs (AMD EPYC), summing to 30 min.", "Together these used 8.9 vCPU-hours."]}}